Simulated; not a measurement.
{"formula": "Pd6AgAu3", "space_group": "P2_1/m", "property": "orbital make-up of the electronic states", "method": {"name": "r²SCAN, with Löwdin's projections of the states", "program": "our DFT code", "known_error": "In our tests on 61 crystals, our DFT code and VASP agreed within 0.05 eV on a centre and 1 point on a share nine times in ten, but another choice of orbitals often changes a share by 10 to 60% of itself, and typically moves a centre by 0.1 eV, or by 0.3 for an early metal's d and 0.7 for a metal's p."}, "notes": ["Our DFT code projects the states on free atoms' orbitals, made orthogonal by Löwdin's method, and our own script averages over energy, so counts and shares are approximate.", "A shell's centre is the mean energy of the middle 80% of its filled states, over all its element's atoms, and its marks are the means around their 10% and 90% points. Its count includes its share of the bonds, so a formally empty shell has one too.", "Energies are from the Fermi level, and states are counted down to −12 eV. A shell may have gaps between its marks, so its centre is a mean and needn't be a level. Weight in a distant band can pull a mark far out, and the centre too.", "Densities of states are of both spins, and are converged to about 5%, except beside narrow peaks and in dips. Those at the Fermi level are averaged over about 0.1 eV, so beside a steep edge they take in its tail.", "The rest of the states lies in shells that aren't named, such as most elements' outer s, or in no orbital, as between the atoms. Most metals' empty p shells aren't projected on, so their neighbours' counts and shares take in part of that weight.", "These states are calculated without spin–orbit coupling, which would split Au 5d."], "structure": {"cell": {"a": 7.422, "b": 4.681, "c": 9.674, "beta": 108.36}, "sites": [["Pd", "2e", 0.0015, 0.25, 0.1676], ["Pd", "2e", 0.1953, 0.25, 0.4645], ["Pd", "2e", 0.3955, 0.25, 0.2626], ["Pd", "2e", 0.6004, 0.25, 0.0644], ["Pd", "2e", 0.8, 0.25, 0.8659], ["Pd", "2e", 0.997, 0.25, 0.6666], ["Ag", "2e", 0.5997, 0.25, 0.5656], ["Au", "2e", 0.1956, 0.25, 0.9659], ["Au", "2e", 0.4018, 0.25, 0.7663], ["Au", "2e", 0.8001, 0.25, 0.3656]], "relaxed_in": "r²SCAN", "starting_structure": "a calculated one from the Alexandria database"}, "values": {"filled_shells": {"Pd 4d": {"electrons_per_atom": 9.4, "centre_eV": -2.05, "lower_mark_eV": -4.5, "upper_mark_eV": -0.4}, "Ag 4d": {"electrons_per_atom": 9.8, "centre_eV": -4.14, "lower_mark_eV": -5.4, "upper_mark_eV": -2.0}, "Au 5d": {"electrons_per_atom": 9.7, "centre_eV": -3.86, "lower_mark_eV": -5.4, "upper_mark_eV": -1.2}}, "states_at_the_fermi_level_per_eV_per_atom": 0.82, "mean_states_per_eV_per_atom_in_ranges_from_the_fermi_level": {"−1.5 to 0 eV": 1.8, "−0.3 to 0 eV": 1.54, "0 to 0.3 eV": 0.48, "0 to 1.5 eV": 0.31}, "shares_at_the_fermi_level_percent": {"Pd 4d": 82, "Au 5d": 7, "Ag 4d": 1, "the rest": 10}, "states_at_the_fermi_level_per_eV_per_atom_of_its_element": {"Pd 4d": 1.13, "Ag 4d": 0.076, "Au 5d": 0.19}}, "ground_state": {"method": "r²SCAN", "program": "our DFT code", "energy_above_hull_meV_per_atom": 28, "magnetic_order": "none"}, "notes_on_the_results": {"notes": ["Within 1.5 eV of the Fermi level the density of states, per eV and atom and averaged over about 0.1 eV, is highest (2.35) at −0.50 eV. Within 1.5 eV of the Fermi level it is lowest (0.24) at +1.15 eV."]}, "run_times": {"this_property": ["Our DFT code, r²SCAN single point with density of states (20 atoms, 160 k-points, 980-point k-mesh for the density of states): 2.7 min on 16 vCPUs (Intel Xeon)."]}}